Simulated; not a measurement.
{"formula": "WRu7", "space_group": "P-6m2", "property": "a calculation that gave no result", "of": {"calculation": "the Boltzmann equation for a metal", "settings": {"spin-orbit": true, "functional": "PBEsol"}}, "method": {"name": "An attempt at harmonic phonons and their coupling to the electrons by linear response in PBEsol, with spin–orbit coupling, and then at the Boltzmann equation", "program": "dft"}, "structure": {"cell": {"a": 5.44, "c": 4.299}, "sites": [["W", "1a", 0, 0, 0], ["Ru", "1d", "1/3", "2/3", 0.5], ["Ru", "3j", 0.4966, 0.5034, 0], ["Ru", "3k", 0.8309, 0.1691, 0.5]], "relaxed_in": "r²SCAN", "starting_structure": "an ordered model of a disordered alloy, made by putting other elements into a structure from the Materials Project or the Crystallography Open Database and relaxing it with the learned potential PET-OMat"}, "ground_state": {"method": "r²SCAN", "program": "dft", "energy_above_hull_meV_per_atom": 0, "magnetic_order": "none"}, "notes_on_the_results": {"notes": ["It was stopped before it finished."]}, "run_times": {"this_calculation": ["PBEsol single point, 2 runs (8 atoms): 6 s (150 k-points) and 14 s (972 k-points) on 4 vCPUs (AMD EPYC).", "PBEsol relaxation, 2 runs (8 atoms): 12 s (441 k-points, 5 steps) and 22 s (972 k-points, 4 steps) on 4 vCPUs (AMD EPYC).", "PBEsol+SOC DFPT electron–phonon coupling with its ground state, Boltzmann resistivity and Eliashberg equations, unfinished (8 atoms, 9×9×9 k-mesh, 3×3×3 q-mesh): 20 h on 60 vCPUs (Intel Xeon).", "Together these used 1200 vCPU-hours."]}}